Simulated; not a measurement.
{"material": "amorphous SmTaO₄ on 4H-SiC", "family": "amorphous insulators on GaN and silicon carbide", "design": {"channel": "4H-SiC", "host": "Ta", "guest": "Sm", "share": 0.5, "nitrogen": 0}, "what": "one periodic stack of amorphous SmTaO₄ and 4H-SiC(0001), with two interfaces", "formula": "Sm15Ta15C120H24O72Si120", "method": "Quenched from the melt with the learned potential PET-MAD, and partly relaxed in r²SCAN (our DFT code) with the channel's inner planes held. The barriers use this stack's line-up, HSE06 edges for the channel, and dielectric-dependent PBE0 edges for the vibrating glass. The channel is two mirrored halves, whose backs are capped with hydrogen and face each other across a gap.", "check_against_measurements": {"summary": "Barriers for holes were compared with 18 photoemission values from three groups, mostly of simple oxides on GaN. A change of insulator within one group's values was 0.63 eV off, against 1.03 eV for predicting no change, but among the metal oxides alone it was hardly better than predicting no change. Barriers for electrons failed the same check (1.6 eV off, no better than no change), and oxynitrides, the interface's own dipole and the other properties are unchecked.", "properties": {"barrier for holes": {"bar": "missed, with an error in a change of 0.63 eV, where 0.5 was allowed and predicting no change gives 1.03", "least_change_taken_as_resolved": "0.65 eV"}}, "failed": {"barrier for electrons": "an error in a change of 1.63 eV, against a bar of 0.50 and 1.60 for predicting no change"}}, "known_limit": "Against 12 measured cases on GaN and SiC, ten of this method's conduction edges were within about 0.8 eV, as often high as low. MgO's was about 3 eV too low, and that of an oxide of Al and Ti 1.5 eV too high. So a change in the barrier for electrons between insulators was no better than predicting none. Where our DFT code holds a lanthanide's 4f shell in the core, it uses pslibrary's PAW files with an added f projector. That projector was set by agreement with VASP, so a repeat in VASP isn't wholly independent.", "caveats": ["The learned potential treated Sm as Y. DFT has Sm with its 4f shell in the core, so the edges leave out any 4f levels.", "By our own rule, a cell is partly crystallised if its cations' strongest Bragg peak is over half a perfect crystal's. Glassy ones have 0.15 to 0.4 of it, and some lie between.", "The hybrid's gaps of these glasses can miss those of real films by about 2 eV either way. Silica's is 9.9 eV against a measured 8.9 (Afanas'ev and Stesmans, 2000), and MgO's barriers on GaN are 2.3 eV for holes and 0.1 for electrons, against a measured 1.2 and 2.8 (Supardan and colleagues, 2019)."], "quench_ps": 13.8, "partly_crystallised": false, "strongest_bragg_peak_of_the_cations": 0.234, "barriers_ev": {"electrons": 0.273, "holes": 2.343}, "r2scan_gap_at_one_k_point_ev": 2.646, "largest_force_left_ev_angstrom": 0.106, "structure_from_learned_potential": {"lattice_angstrom": [[9.228, 5.328, 0.0], [-9.228, 5.328, 0.0], [0.0, 0.0, 44.98]], "sites_fractional": [["Si", 0.0018, 0.5001, 0.6082], ["Si", 0.1681, 0.8376, 0.6092], ["Si", 1.0, 0.0073, 0.6101], ["Si", 0.1714, 0.337, 0.6088], ["Si", 0.3342, 0.6677, 0.6079], ["Si", 0.3353, 0.1647, 0.6101], ["Si", 0.4983, 0.5006, 0.6095], ["Si", 0.6692, 0.8377, 0.6122], ["Si", 0.4994, 0.9997, 0.609], ["Si", 0.6709, 0.3369, 0.6093], ["Si", 0.8358, 0.6648, 0.6098], ["Si", 0.834, 0.1704, 0.6084], ["C", 0.1675, 0.6699, 0.5955], ["C", 0.334, 0.0004, 0.5947], ["C", 0.1701, 0.1689, 0.5959], ["C", 0.3355, 0.502, 0.5943], ["C", 0.503, 0.8347, 0.5959], ["C", 0.5012, 0.3346, 0.5962], ["C", 0.6682, 0.6685, 0.5975], ["C", 0.8322, 0.0009, 0.5955], ["C", 0.6648, 0.168, 0.5953], ["C", 0.8355, 0.5009, 0.5945], ["C", 0.9998, 0.8364, 0.5963], ["C", 0.0044, 0.3358, 0.5945], ["Si", 0.1667, 0.6674, 0.5533], ["Si", 0.3333, 0.0001, 0.5531], ["Si", 0.1671, 0.1669, 0.5536], ["Si", 0.3336, 0.5001, 0.5529], ["Si", 0.5013, 0.8338, 0.5536], ["Si", 0.5, 0.3334, 0.5537], ["Si", 0.6669, 0.6674, 0.5542], ["Si", 0.8326, 0.9995, 0.5537], ["Si", 0.666, 0.1669, 0.5534], ["Si", 0.8335, 0.5, 0.553], ["Si", 0.9998, 0.8339, 0.5538], ["Si", 0.0009, 0.3337, 0.553], ["C", 0.1667, 0.5, 0.5394], ["C", 0.3333, 0.8333, 0.5394], ["C", 0.1667, 1.0, 0.5394], ["C", 0.3333, 0.3333, 0.5394], ["C", 0.5, 0.6667, 0.5394], ["C", 0.5, 0.1667, 0.5394], ["C", 0.6667, 0.5, 0.5394], ["C", 0.8333, 0.8333, 0.5394], ["C", 0.6667, 1.0, 0.5394], ["C", 0.8333, 0.3333, 0.5394], ["C", 0.0, 0.6667, 0.5394], ["C", 0.0, 0.1667, 0.5394], ["Si", 0.1667, 0.5, 0.4973], ["Si", 0.3333, 0.8333, 0.4973], ["Si", 0.1667, 1.0, 0.4973], ["Si", 0.3333, 0.3333, 0.4973], ["Si", 0.5, 0.6667, 0.4973], ["Si", 0.5, 0.1667, 0.4973], ["Si", 0.6667, 0.5, 0.4973], ["Si", 0.8333, 0.8333, 0.4973], ["Si", 0.6667, 1.0, 0.4973], ["Si", 0.8333, 0.3333, 0.4973], ["Si", 0.0, 0.6667, 0.4973], ["Si", 0.0, 0.1667, 0.4973], ["C", 0.1667, 0.6667, 0.4833], ["C", 0.3333, 0.0, 0.4833], ["C", 0.1667, 0.1667, 0.4833], ["C", 0.3333, 0.5, 0.4833], ["C", 0.5, 0.8333, 0.4833], ["C", 0.5, 0.3333, 0.4833], ["C", 0.6667, 0.6667, 0.4833], ["C", 0.8333, 0.0, 0.4833], ["C", 0.6667, 0.1667, 0.4833], ["C", 0.8333, 0.5, 0.4833], ["C", 0.0, 0.8333, 0.4833], ["C", 0.0, 0.3333, 0.4833], ["Si", 0.1667, 0.6667, 0.4413], ["Si", 0.3333, 0.0, 0.4413], ["Si", 0.1667, 0.1667, 0.4413], ["Si", 0.3333, 0.5, 0.4413], ["Si", 0.5, 0.8333, 0.4413], ["Si", 0.5, 0.3333, 0.4413], ["Si", 0.6667, 0.6667, 0.4413], ["Si", 0.8333, 0.0, 0.4413], ["Si", 0.6667, 0.1667, 0.4413], ["Si", 0.8333, 0.5, 0.4413], ["Si", 0.0, 0.8333, 0.4413], ["Si", 0.0, 0.3333, 0.4413], ["C", 1.0, 0.5, 0.4274], ["C", 0.1667, 0.8333, 0.4274], ["C", 0.0, 0.0, 0.4274], ["C", 0.1667, 0.3333, 0.4274], ["C", 0.3333, 0.6667, 0.4274], ["C", 0.3333, 0.1667, 0.4274], ["C", 0.5, 0.5, 0.4274], ["C", 0.6667, 0.8333, 0.4274], ["C", 0.5, 1.0, 0.4274], ["C", 0.6667, 0.3333, 0.4274], ["C", 0.8333, 0.6667, 0.4274], ["C", 0.8333, 0.1667, 0.4274], ["Si", 1.0, 0.5, 0.3853], ["Si", 0.1667, 0.8333, 0.3853], ["Si", 0.0, 0.0, 0.3853], ["Si", 0.1667, 0.3333, 0.3853], ["Si", 0.3333, 0.6667, 0.3853], ["Si", 0.3333, 0.1667, 0.3853], ["Si", 0.5, 0.5, 0.3853], ["Si", 0.6667, 0.8333, 0.3853], ["Si", 0.5, 1.0, 0.3853], ["Si", 0.6667, 0.3333, 0.3853], ["Si", 0.8333, 0.6667, 0.3853], ["Si", 0.8333, 0.1667, 0.3853], ["C", 0.1667, 0.6667, 0.3713], ["C", 0.3333, 0.0, 0.3713], ["C", 0.1667, 0.1667, 0.3713], ["C", 0.3333, 0.5, 0.3713], ["C", 0.5, 0.8333, 0.3713], ["C", 0.5, 0.3333, 0.3713], ["C", 0.6667, 0.6667, 0.3713], ["C", 0.8333, 0.0, 0.3713], ["C", 0.6667, 0.1667, 0.3713], ["C", 0.8333, 0.5, 0.3713], ["C", 0.0, 0.8333, 0.3713], ["C", 0.0, 0.3333, 0.3713], ["H", 0.1667, 0.6667, 0.3475], ["H", 0.3333, 0.0, 0.3475], ["H", 0.1667, 0.1667, 0.3475], ["H", 0.3333, 0.5, 0.3475], ["H", 0.5, 0.8333, 0.3475], ["H", 0.5, 0.3333, 0.3475], ["H", 0.6667, 0.6667, 0.3475], ["H", 0.8333, 0.0, 0.3475], ["H", 0.6667, 0.1667, 0.3475], ["H", 0.8333, 0.5, 0.3475], ["H", 0.0, 0.8333, 0.3475], ["H", 0.0, 0.3333, 0.3475], ["Si", 0.0006, 0.5037, 0.9986], ["Si", 0.164, 0.8365, 0.0018], ["Si", 0.0003, 0.0006, 0.9997], ["Si", 0.1671, 0.3362, 0.9981], ["Si", 0.3342, 0.6774, 0.9983], ["Si", 0.3315, 0.1669, 0.0001], ["Si", 0.4993, 0.4994, 0.9988], ["Si", 0.6628, 0.8316, 0.0001], ["Si", 0.5015, 0.0053, 0.0012], ["Si", 0.6715, 0.3361, 0.0], ["Si", 0.8342, 0.6711, 0.9999], ["Si", 0.8323, 0.1638, 0.9999], ["C", 0.1665, 0.6695, 0.0136], ["C", 0.3333, 0.0028, 0.0145], ["C", 0.1663, 0.1696, 0.0135], ["C", 0.3337, 0.5054, 0.0117], ["C", 0.4991, 0.837, 0.0143], ["C", 0.5003, 0.3334, 0.013], ["C", 0.6638, 0.6649, 0.0138], ["C", 0.8334, 0.9985, 0.0138], ["C", 0.669, 0.1695, 0.0145], ["C", 0.8349, 0.5034, 0.0138], ["C", 0.9987, 0.8361, 0.015], ["C", 0.0003, 0.3344, 0.0126], ["Si", 0.1667, 0.6668, 0.0557], ["Si", 0.3334, 0.0007, 0.0563], ["Si", 0.1663, 0.1673, 0.0557], ["Si", 0.3335, 0.5014, 0.055], ["Si", 0.4995, 0.8335, 0.056], ["Si", 0.5002, 0.3335, 0.0556], ["Si", 0.6659, 0.6659, 0.0557], ["Si", 0.8336, 0.9997, 0.0558], ["Si", 0.6673, 0.1673, 0.0561], ["Si", 0.8337, 0.5006, 0.0557], ["Si", 0.9994, 0.8338, 0.0563], ["Si", 0.0002, 0.3335, 0.0552], ["C", 0.1667, 0.5, 0.0699], ["C", 0.3333, 0.8333, 0.0699], ["C", 0.1667, 1.0, 0.0699], ["C", 0.3333, 0.3333, 0.0699], ["C", 0.5, 0.6667, 0.0699], ["C", 0.5, 0.1667, 0.0699], ["C", 0.6667, 0.5, 0.0699], ["C", 0.8333, 0.8333, 0.0699], ["C", 0.6667, 1.0, 0.0699], ["C", 0.8333, 0.3333, 0.0699], ["C", 0.0, 0.6667, 0.0699], ["C", 0.0, 0.1667, 0.0699], ["Si", 0.1667, 0.5, 0.112], ["Si", 0.3333, 0.8333, 0.112], ["Si", 0.1667, 1.0, 0.112], ["Si", 0.3333, 0.3333, 0.112], ["Si", 0.5, 0.6667, 0.112], ["Si", 0.5, 0.1667, 0.112], ["Si", 0.6667, 0.5, 0.112], ["Si", 0.8333, 0.8333, 0.112], ["Si", 0.6667, 1.0, 0.112], ["Si", 0.8333, 0.3333, 0.112], ["Si", 0.0, 0.6667, 0.112], ["Si", 0.0, 0.1667, 0.112], ["C", 0.1667, 0.6667, 0.126], ["C", 0.3333, 0.0, 0.126], ["C", 0.1667, 0.1667, 0.126], ["C", 0.3333, 0.5, 0.126], ["C", 0.5, 0.8333, 0.126], ["C", 0.5, 0.3333, 0.126], ["C", 0.6667, 0.6667, 0.126], ["C", 0.8333, 0.0, 0.126], ["C", 0.6667, 0.1667, 0.126], ["C", 0.8333, 0.5, 0.126], ["C", 0.0, 0.8333, 0.126], ["C", 0.0, 0.3333, 0.126], ["Si", 0.1667, 0.6667, 0.1679], ["Si", 0.3333, 0.0, 0.1679], ["Si", 0.1667, 0.1667, 0.1679], ["Si", 0.3333, 0.5, 0.1679], ["Si", 0.5, 0.8333, 0.1679], ["Si", 0.5, 0.3333, 0.1679], ["Si", 0.6667, 0.6667, 0.1679], ["Si", 0.8333, 0.0, 0.1679], ["Si", 0.6667, 0.1667, 0.1679], ["Si", 0.8333, 0.5, 0.1679], ["Si", 0.0, 0.8333, 0.1679], ["Si", 0.0, 0.3333, 0.1679], ["C", 1.0, 0.5, 0.1818], ["C", 0.1667, 0.8333, 0.1818], ["C", 0.0, 0.0, 0.1818], ["C", 0.1667, 0.3333, 0.1818], ["C", 0.3333, 0.6667, 0.1818], ["C", 0.3333, 0.1667, 0.1818], ["C", 0.5, 0.5, 0.1818], ["C", 0.6667, 0.8333, 0.1818], ["C", 0.5, 1.0, 0.1818], ["C", 0.6667, 0.3333, 0.1818], ["C", 0.8333, 0.6667, 0.1818], ["C", 0.8333, 0.1667, 0.1818], ["Si", 1.0, 0.5, 0.2239], ["Si", 0.1667, 0.8333, 0.2239], ["Si", 0.0, 0.0, 0.2239], ["Si", 0.1667, 0.3333, 0.2239], ["Si", 0.3333, 0.6667, 0.2239], ["Si", 0.3333, 0.1667, 0.2239], ["Si", 0.5, 0.5, 0.2239], ["Si", 0.6667, 0.8333, 0.2239], ["Si", 0.5, 1.0, 0.2239], ["Si", 0.6667, 0.3333, 0.2239], ["Si", 0.8333, 0.6667, 0.2239], ["Si", 0.8333, 0.1667, 0.2239], ["C", 0.1667, 0.6667, 0.2379], ["C", 0.3333, 0.0, 0.2379], ["C", 0.1667, 0.1667, 0.2379], ["C", 0.3333, 0.5, 0.2379], ["C", 0.5, 0.8333, 0.2379], ["C", 0.5, 0.3333, 0.2379], ["C", 0.6667, 0.6667, 0.2379], ["C", 0.8333, 0.0, 0.2379], ["C", 0.6667, 0.1667, 0.2379], ["C", 0.8333, 0.5, 0.2379], ["C", 0.0, 0.8333, 0.2379], ["C", 0.0, 0.3333, 0.2379], ["H", 0.1667, 0.6667, 0.2617], ["H", 0.3333, 0.0, 0.2617], ["H", 0.1667, 0.1667, 0.2617], ["H", 0.3333, 0.5, 0.2617], ["H", 0.5, 0.8333, 0.2617], ["H", 0.5, 0.3333, 0.2617], ["H", 0.6667, 0.6667, 0.2617], ["H", 0.8333, 0.0, 0.2617], ["H", 0.6667, 0.1667, 0.2617], ["H", 0.8333, 0.5, 0.2617], ["H", 0.0, 0.8333, 0.2617], ["H", 0.0, 0.3333, 0.2617], ["O", 0.3154, 0.8231, 0.6977], ["O", 0.0592, 0.6083, 0.8195], ["O", 0.3301, 0.6524, 0.644], ["Ta", 0.7517, 0.051, 0.8385], ["Ta", 0.3331, 0.3434, 0.9319], ["O", 0.7779, 0.4394, 0.8316], ["O", 0.7936, 0.7934, 0.7042], ["O", 0.5586, 0.6135, 0.8388], ["O", 0.3366, 0.7081, 0.9615], ["O", 0.0532, 0.0841, 0.7748], ["O", 0.7239, 0.2733, 0.7622], ["O", 0.0087, 0.5107, 0.9629], ["O", 0.314, 0.1619, 0.9629], ["Sm", 0.8767, 0.3782, 0.7944], ["O", 0.5834, 0.9122, 0.7291], ["O", 0.1791, 0.3413, 0.9611], ["O", 0.0196, 0.8561, 0.7485], ["O", 0.4785, 0.6831, 0.6939], ["Ta", 0.0964, 0.7376, 0.7883], ["Ta", 0.3353, 0.5247, 0.6729], ["O", 0.49, 0.1362, 0.6973], ["Ta", 0.8574, 0.486, 0.6747], ["O", 0.6189, 0.9853, 0.9195], ["O", 0.8358, 0.1835, 0.6432], ["O", 0.3529, 0.5839, 0.7497], ["Sm", 0.6999, 0.5402, 0.9308], ["O", 0.8489, 0.2867, 0.9128], ["O", 0.9846, 0.6524, 0.6988], ["Sm", 0.0718, 0.4466, 0.9243], ["O", 0.5514, 0.2012, 0.9128], ["O", 0.6108, 0.9304, 0.8116], ["Sm", 0.6787, 0.1583, 0.722], ["Sm", 0.7976, 0.9261, 0.93], ["Sm", 0.4895, 0.6111, 0.8831], ["O", 0.1332, 0.9192, 0.8032], ["O", 0.1683, 0.4757, 0.6953], ["O", 0.3752, 0.4017, 0.7045], ["O", 0.3193, 0.2105, 0.7493], ["O", 0.781, 0.5045, 0.8873], ["O", 0.6863, 0.717, 0.9084], ["O", 0.289, 0.9254, 0.9173], ["O", 0.8482, 0.655, 0.6463], ["O", 0.6501, 0.8239, 0.9647], ["O", 0.174, 0.8542, 0.6461], ["Sm", 0.2554, 0.1708, 0.8098], ["O", 0.9934, 0.4967, 0.6446], ["O", 0.3955, 0.7418, 0.8997], ["O", 0.868, 0.6847, 0.7905], ["Ta", 0.6674, 0.859, 0.693], ["O", 0.8664, 0.3437, 0.6972], ["Sm", 0.5935, 0.2894, 0.8689], ["Ta", 0.9766, 0.9477, 0.8657], ["O", 0.4785, 0.4914, 0.6465], ["O", 0.2293, 0.164, 0.9129], ["O", 0.8197, 0.1486, 0.9638], ["O", 0.5928, 0.5212, 0.7567], ["O", 0.0088, 0.9992, 0.9624], ["O", 0.1384, 0.104, 0.8525], ["O", 0.8905, 0.2057, 0.817], ["O", 0.8358, 0.6806, 0.9642], ["O", 0.4647, 0.2762, 0.83], ["Ta", 0.397, 0.4333, 0.7491], ["O", 0.06, 0.5528, 0.8819], ["O", 0.6585, 0.1334, 0.8564], ["O", 0.1856, 0.3506, 0.6455], ["O", 0.5044, 0.0177, 0.9647], ["O", 0.3472, 0.1542, 0.6465], ["O", 0.9967, 0.5763, 0.7586], ["Ta", 0.9101, 0.8867, 0.787], ["O", 0.7843, 0.059, 0.6947], ["O", 0.4915, 0.4764, 0.9617], ["O", 0.274, 0.783, 0.7701], ["Sm", 0.8208, 0.6315, 0.7368], ["O", 0.74, 0.8298, 0.7677], ["Ta", 0.1384, 0.0647, 0.7353], ["Sm", 0.5145, 0.808, 0.7712], ["O", 0.1909, 0.9942, 0.6997], ["O", 0.6702, 0.8422, 0.6493], ["Sm", 0.9866, 0.85, 0.6734], ["Sm", 0.5007, 0.3317, 0.6769], ["Ta", 0.1655, 0.9893, 0.9363], ["O", 0.0029, 0.9151, 0.9077], ["O", 0.999, 0.0202, 0.6462], ["Sm", 0.5977, 0.4928, 0.8097], ["O", 0.0551, 0.1449, 0.7142], ["O", 0.7025, 0.4717, 0.7004], ["O", 0.4798, 0.985, 0.6453], ["O", 0.2712, 0.4472, 0.9088], ["Sm", 0.9908, 0.2409, 0.6768], ["Ta", 0.4148, 0.8579, 0.9308], ["Ta", 0.3444, 0.9747, 0.6749], ["O", 0.6825, 0.3339, 0.9633], ["Sm", 0.184, 0.6418, 0.726], ["O", 0.6843, 0.3585, 0.6461], ["Ta", 0.685, 0.1838, 0.9355], ["Ta", 0.9329, 0.5781, 0.8595], ["O", 0.4921, 0.4156, 0.904], ["O", 0.9782, 0.7721, 0.8565], ["O", 0.8708, 0.924, 0.8261], ["O", 0.1614, 0.8571, 0.966], ["O", 0.3542, 0.3928, 0.7902], ["O", 0.8359, 0.005, 0.8758]]}, "structure_after_r2scan": {"lattice_angstrom": [[9.228, 5.328, 0.0], [-9.228, 5.328, 0.0], [0.0, 0.0, 44.98]], "sites_fractional": [["Si", 0.0015, 0.4973, 0.6077], ["Si", 0.1674, 0.8342, 0.6089], ["Si", 0.9993, 0.0047, 0.6098], ["Si", 0.1705, 0.3337, 0.6079], ["Si", 0.3332, 0.6653, 0.6077], ["Si", 0.3332, 0.1603, 0.6095], ["Si", 0.4976, 0.4989, 0.609], ["Si", 0.6677, 0.8339, 0.6127], ["Si", 0.5002, 0.998, 0.6079], ["Si", 0.6711, 0.334, 0.6086], ["Si", 0.8347, 0.6609, 0.61], ["Si", 0.8327, 0.167, 0.6083], ["C", 0.167, 0.6673, 0.5953], ["C", 0.3333, 0.9974, 0.5943], ["C", 0.1691, 0.1659, 0.5955], ["C", 0.3347, 0.5002, 0.594], ["C", 0.5025, 0.8318, 0.5958], ["C", 0.5004, 0.332, 0.5964], ["C", 0.668, 0.6662, 0.5975], ["C", 0.831, 0.9979, 0.5957], ["C", 0.6653, 0.1661, 0.5948], ["C", 0.8353, 0.4986, 0.5943], ["C", 0.999, 0.8337, 0.5966], ["C", 0.003, 0.3325, 0.5944], ["Si", 0.1666, 0.667, 0.5531], ["Si", 0.3331, 0.9995, 0.5529], ["Si", 0.167, 0.1663, 0.5534], ["Si", 0.3335, 0.4999, 0.5527], ["Si", 0.5012, 0.8331, 0.5535], ["Si", 0.4999, 0.3329, 0.5537], ["Si", 0.6671, 0.6671, 0.5542], ["Si", 0.8322, 0.9988, 0.5538], ["Si", 0.6662, 0.1666, 0.5531], ["Si", 0.8335, 0.4997, 0.5529], ["Si", 0.9995, 0.8334, 0.5539], ["Si", 0.0006, 0.3331, 0.5529], ["C", 0.1667, 0.5, 0.5394], ["C", 0.3333, 0.8333, 0.5394], ["C", 0.1667, 1.0, 0.5394], ["C", 0.3333, 0.3333, 0.5394], ["C", 0.5, 0.6667, 0.5394], ["C", 0.5, 0.1667, 0.5394], ["C", 0.6667, 0.5, 0.5394], ["C", 0.8333, 0.8333, 0.5394], ["C", 0.6667, 1.0, 0.5394], ["C", 0.8333, 0.3333, 0.5394], ["C", 0.0, 0.6667, 0.5394], ["C", 0.0, 0.1667, 0.5394], ["Si", 0.1667, 0.5, 0.4973], ["Si", 0.3333, 0.8333, 0.4973], ["Si", 0.1667, 1.0, 0.4973], ["Si", 0.3333, 0.3333, 0.4973], ["Si", 0.5, 0.6667, 0.4973], ["Si", 0.5, 0.1667, 0.4973], ["Si", 0.6667, 0.5, 0.4973], ["Si", 0.8333, 0.8333, 0.4973], ["Si", 0.6667, 1.0, 0.4973], ["Si", 0.8333, 0.3333, 0.4973], ["Si", 0.0, 0.6667, 0.4973], ["Si", 0.0, 0.1667, 0.4973], ["C", 0.1667, 0.6667, 0.4833], ["C", 0.3333, 0.0, 0.4833], ["C", 0.1667, 0.1667, 0.4833], ["C", 0.3333, 0.5, 0.4833], ["C", 0.5, 0.8333, 0.4833], ["C", 0.5, 0.3333, 0.4833], ["C", 0.6667, 0.6667, 0.4833], ["C", 0.8333, 0.0, 0.4833], ["C", 0.6667, 0.1667, 0.4833], ["C", 0.8333, 0.5, 0.4833], ["C", 0.0, 0.8333, 0.4833], ["C", 0.0, 0.3333, 0.4833], ["Si", 0.1667, 0.6667, 0.4413], ["Si", 0.3333, 0.0, 0.4413], ["Si", 0.1667, 0.1667, 0.4413], ["Si", 0.3333, 0.5, 0.4413], ["Si", 0.5, 0.8333, 0.4413], ["Si", 0.5, 0.3333, 0.4413], ["Si", 0.6667, 0.6667, 0.4413], ["Si", 0.8333, 0.0, 0.4413], ["Si", 0.6667, 0.1667, 0.4413], ["Si", 0.8333, 0.5, 0.4413], ["Si", 0.0, 0.8333, 0.4413], ["Si", 0.0, 0.3333, 0.4413], ["C", 1.0, 0.5, 0.4274], ["C", 0.1667, 0.8333, 0.4274], ["C", 0.0, 0.0, 0.4274], ["C", 0.1667, 0.3333, 0.4274], ["C", 0.3333, 0.6667, 0.4274], ["C", 0.3333, 0.1667, 0.4274], ["C", 0.5, 0.5, 0.4274], ["C", 0.6667, 0.8333, 0.4274], ["C", 0.5, 1.0, 0.4274], ["C", 0.6667, 0.3333, 0.4274], ["C", 0.8333, 0.6667, 0.4274], ["C", 0.8333, 0.1667, 0.4274], ["Si", 1.0, 0.5, 0.3853], ["Si", 0.1667, 0.8333, 0.3853], ["Si", 0.0, 0.0, 0.3853], ["Si", 0.1667, 0.3333, 0.3853], ["Si", 0.3333, 0.6667, 0.3853], ["Si", 0.3333, 0.1667, 0.3853], ["Si", 0.5, 0.5, 0.3853], ["Si", 0.6667, 0.8333, 0.3853], ["Si", 0.5, 1.0, 0.3853], ["Si", 0.6667, 0.3333, 0.3853], ["Si", 0.8333, 0.6667, 0.3853], ["Si", 0.8333, 0.1667, 0.3853], ["C", 0.1667, 0.6667, 0.3713], ["C", 0.3333, 0.0, 0.3713], ["C", 0.1667, 0.1667, 0.3713], ["C", 0.3333, 0.5, 0.3713], ["C", 0.5, 0.8333, 0.3713], ["C", 0.5, 0.3333, 0.3713], ["C", 0.6667, 0.6667, 0.3713], ["C", 0.8333, 0.0, 0.3713], ["C", 0.6667, 0.1667, 0.3713], ["C", 0.8333, 0.5, 0.3713], ["C", 0.0, 0.8333, 0.3713], ["C", 0.0, 0.3333, 0.3713], ["H", 0.1667, 0.6667, 0.3475], ["H", 0.3333, 0.0, 0.3475], ["H", 0.1667, 0.1667, 0.3475], ["H", 0.3333, 0.5, 0.3475], ["H", 0.5, 0.8333, 0.3475], ["H", 0.5, 0.3333, 0.3475], ["H", 0.6667, 0.6667, 0.3475], ["H", 0.8333, 0.0, 0.3475], ["H", 0.6667, 0.1667, 0.3475], ["H", 0.8333, 0.5, 0.3475], ["H", 0.0, 0.8333, 0.3475], ["H", 0.0, 0.3333, 0.3475], ["Si", 0.9983, 0.5029, 0.9989], ["Si", 0.1635, 0.834, 0.0027], ["Si", 0.0018, 0.9998, 0.0001], ["Si", 0.1672, 0.3342, 0.999], ["Si", 0.3322, 0.6731, 0.9993], ["Si", 0.3314, 0.1651, 0.0008], ["Si", 0.4986, 0.4977, 0.9993], ["Si", 0.6584, 0.8288, 0.0004], ["Si", 0.4994, 0.0017, 0.002], ["Si", 0.6686, 0.3334, 0.0008], ["Si", 0.8331, 0.673, 0.0002], ["Si", 0.8336, 0.165, 0.9994], ["C", 0.1649, 0.6668, 0.014], ["C", 0.3327, 0.0011, 0.015], ["C", 0.1664, 0.1684, 0.014], ["C", 0.3333, 0.5033, 0.0122], ["C", 0.4968, 0.8344, 0.0149], ["C", 0.4995, 0.3319, 0.0136], ["C", 0.6624, 0.6642, 0.0141], ["C", 0.8322, 0.9976, 0.0129], ["C", 0.6686, 0.1673, 0.0144], ["C", 0.8327, 0.503, 0.0135], ["C", 0.9986, 0.835, 0.0155], ["C", 0.0001, 0.3342, 0.0126], ["Si", 0.1663, 0.6662, 0.0559], ["Si", 0.3333, 0.0004, 0.0565], ["Si", 0.1663, 0.1669, 0.0559], ["Si", 0.3335, 0.501, 0.0552], ["Si", 0.499, 0.833, 0.0563], ["Si", 0.5, 0.3331, 0.0558], ["Si", 0.6655, 0.6657, 0.0558], ["Si", 0.8333, 0.9994, 0.0555], ["Si", 0.6674, 0.1668, 0.0562], ["Si", 0.8334, 0.5007, 0.0556], ["Si", 0.9992, 0.8335, 0.0566], ["Si", 0.0001, 0.3334, 0.0553], ["C", 0.1667, 0.5, 0.0699], ["C", 0.3333, 0.8333, 0.0699], ["C", 0.1667, 1.0, 0.0699], ["C", 0.3333, 0.3333, 0.0699], ["C", 0.5, 0.6667, 0.0699], ["C", 0.5, 0.1667, 0.0699], ["C", 0.6667, 0.5, 0.0699], ["C", 0.8333, 0.8333, 0.0699], ["C", 0.6667, 1.0, 0.0699], ["C", 0.8333, 0.3333, 0.0699], ["C", 0.0, 0.6667, 0.0699], ["C", 0.0, 0.1667, 0.0699], ["Si", 0.1667, 0.5, 0.112], ["Si", 0.3333, 0.8333, 0.112], ["Si", 0.1667, 1.0, 0.112], ["Si", 0.3333, 0.3333, 0.112], ["Si", 0.5, 0.6667, 0.112], ["Si", 0.5, 0.1667, 0.112], ["Si", 0.6667, 0.5, 0.112], ["Si", 0.8333, 0.8333, 0.112], ["Si", 0.6667, 1.0, 0.112], ["Si", 0.8333, 0.3333, 0.112], ["Si", 0.0, 0.6667, 0.112], ["Si", 0.0, 0.1667, 0.112], ["C", 0.1667, 0.6667, 0.126], ["C", 0.3333, 0.0, 0.126], ["C", 0.1667, 0.1667, 0.126], ["C", 0.3333, 0.5, 0.126], ["C", 0.5, 0.8333, 0.126], ["C", 0.5, 0.3333, 0.126], ["C", 0.6667, 0.6667, 0.126], ["C", 0.8333, 0.0, 0.126], ["C", 0.6667, 0.1667, 0.126], ["C", 0.8333, 0.5, 0.126], ["C", 0.0, 0.8333, 0.126], ["C", 0.0, 0.3333, 0.126], ["Si", 0.1667, 0.6667, 0.1679], ["Si", 0.3333, 0.0, 0.1679], ["Si", 0.1667, 0.1667, 0.1679], ["Si", 0.3333, 0.5, 0.1679], ["Si", 0.5, 0.8333, 0.1679], ["Si", 0.5, 0.3333, 0.1679], ["Si", 0.6667, 0.6667, 0.1679], ["Si", 0.8333, 0.0, 0.1679], ["Si", 0.6667, 0.1667, 0.1679], ["Si", 0.8333, 0.5, 0.1679], ["Si", 0.0, 0.8333, 0.1679], ["Si", 0.0, 0.3333, 0.1679], ["C", 1.0, 0.5, 0.1818], ["C", 0.1667, 0.8333, 0.1818], ["C", 0.0, 0.0, 0.1818], ["C", 0.1667, 0.3333, 0.1818], ["C", 0.3333, 0.6667, 0.1818], ["C", 0.3333, 0.1667, 0.1818], ["C", 0.5, 0.5, 0.1818], ["C", 0.6667, 0.8333, 0.1818], ["C", 0.5, 1.0, 0.1818], ["C", 0.6667, 0.3333, 0.1818], ["C", 0.8333, 0.6667, 0.1818], ["C", 0.8333, 0.1667, 0.1818], ["Si", 1.0, 0.5, 0.2239], ["Si", 0.1667, 0.8333, 0.2239], ["Si", 0.0, 0.0, 0.2239], ["Si", 0.1667, 0.3333, 0.2239], ["Si", 0.3333, 0.6667, 0.2239], ["Si", 0.3333, 0.1667, 0.2239], ["Si", 0.5, 0.5, 0.2239], ["Si", 0.6667, 0.8333, 0.2239], ["Si", 0.5, 1.0, 0.2239], ["Si", 0.6667, 0.3333, 0.2239], ["Si", 0.8333, 0.6667, 0.2239], ["Si", 0.8333, 0.1667, 0.2239], ["C", 0.1667, 0.6667, 0.2379], ["C", 0.3333, 0.0, 0.2379], ["C", 0.1667, 0.1667, 0.2379], ["C", 0.3333, 0.5, 0.2379], ["C", 0.5, 0.8333, 0.2379], ["C", 0.5, 0.3333, 0.2379], ["C", 0.6667, 0.6667, 0.2379], ["C", 0.8333, 0.0, 0.2379], ["C", 0.6667, 0.1667, 0.2379], ["C", 0.8333, 0.5, 0.2379], ["C", 0.0, 0.8333, 0.2379], ["C", 0.0, 0.3333, 0.2379], ["H", 0.1667, 0.6667, 0.2617], ["H", 0.3333, 0.0, 0.2617], ["H", 0.1667, 0.1667, 0.2617], ["H", 0.3333, 0.5, 0.2617], ["H", 0.5, 0.8333, 0.2617], ["H", 0.5, 0.3333, 0.2617], ["H", 0.6667, 0.6667, 0.2617], ["H", 0.8333, 0.0, 0.2617], ["H", 0.6667, 0.1667, 0.2617], ["H", 0.8333, 0.5, 0.2617], ["H", 0.0, 0.8333, 0.2617], ["H", 0.0, 0.3333, 0.2617], ["O", 0.3418, 0.824, 0.6948], ["O", 0.0765, 0.5979, 0.8201], ["O", 0.3267, 0.649, 0.644], ["Ta", 0.7587, 0.0283, 0.8387], ["Ta", 0.335, 0.3398, 0.9326], ["O", 0.7966, 0.4219, 0.8327], ["O", 0.7776, 0.7777, 0.7056], ["O", 0.5547, 0.596, 0.8341], ["O", 0.3302, 0.6969, 0.9625], ["O", 0.0606, 0.0609, 0.775], ["O", 0.7354, 0.3335, 0.7609], ["O", 0.9985, 0.5081, 0.963], ["O", 0.3183, 0.1583, 0.9637], ["Sm", 0.8995, 0.3737, 0.7947], ["O", 0.5811, 0.8921, 0.733], ["O", 0.1786, 0.335, 0.9621], ["O", 0.0387, 0.8305, 0.7518], ["O", 0.465, 0.6664, 0.6957], ["Ta", 0.1175, 0.7294, 0.7887], ["Ta", 0.3281, 0.5155, 0.6714], ["O", 0.4887, 0.1266, 0.6968], ["Ta", 0.8583, 0.4715, 0.674], ["O", 0.617, 0.9786, 0.9202], ["O", 0.8318, 0.1773, 0.6433], ["O", 0.3228, 0.5453, 0.7516], ["Sm", 0.7098, 0.5326, 0.9314], ["O", 0.8177, 0.2833, 0.9105], ["O", 0.9849, 0.6357, 0.6988], ["Sm", 0.052, 0.4127, 0.9267], ["O", 0.5287, 0.1805, 0.915], ["O", 0.6093, 0.8975, 0.8151], ["Sm", 0.6686, 0.1504, 0.7247], ["Sm", 0.8003, 0.9157, 0.9317], ["Sm", 0.4878, 0.5984, 0.8807], ["O", 0.1424, 0.9025, 0.8058], ["O", 0.1606, 0.4616, 0.694], ["O", 0.3589, 0.3866, 0.7038], ["O", 0.3216, 0.1937, 0.7455], ["O", 0.7893, 0.5098, 0.8854], ["O", 0.6885, 0.7086, 0.9069], ["O", 0.2893, 0.9143, 0.9183], ["O", 0.8452, 0.6458, 0.6465], ["O", 0.634, 0.8168, 0.9651], ["O", 0.1735, 0.8463, 0.6459], ["Sm", 0.2598, 0.1506, 0.8131], ["O", 0.9957, 0.4918, 0.6441], ["O", 0.3969, 0.7326, 0.9002], ["O", 0.8768, 0.6629, 0.7929], ["Ta", 0.6544, 0.8435, 0.6945], ["O", 0.8627, 0.3297, 0.6977], ["Sm", 0.611, 0.2754, 0.8707], ["Ta", 0.9839, 0.9325, 0.8681], ["O", 0.4767, 0.4914, 0.6459], ["O", 0.2223, 0.1582, 0.9145], ["O", 0.829, 0.1601, 0.9626], ["O", 0.5828, 0.5267, 0.7552], ["O", 0.0158, 0.0001, 0.9631], ["O", 0.1452, 0.0933, 0.8566], ["O", 0.8881, 0.1751, 0.814], ["O", 0.834, 0.6942, 0.9647], ["O", 0.4789, 0.2572, 0.8306], ["Ta", 0.3866, 0.4119, 0.7482], ["O", 0.0612, 0.531, 0.8827], ["O", 0.667, 0.1113, 0.8565], ["O", 0.1855, 0.3437, 0.6446], ["O", 0.502, 0.009, 0.9655], ["O", 0.3384, 0.1427, 0.6459], ["O", 0.0219, 0.568, 0.7598], ["Ta", 0.9217, 0.8648, 0.7891], ["O", 0.7659, 0.0453, 0.6956], ["O", 0.4914, 0.4741, 0.9624], ["O", 0.2967, 0.781, 0.7724], ["Sm", 0.8214, 0.5852, 0.7398], ["O", 0.7579, 0.819, 0.7694], ["Ta", 0.1399, 0.0357, 0.736], ["Sm", 0.5203, 0.7644, 0.7746], ["O", 0.1942, 0.9651, 0.7012], ["O", 0.6661, 0.8321, 0.6499], ["Sm", 0.9768, 0.8434, 0.6751], ["Sm", 0.4959, 0.3249, 0.676], ["Ta", 0.1719, 0.9847, 0.9376], ["O", 0.0069, 0.8982, 0.9096], ["O", 0.9996, 0.0196, 0.646], ["Sm", 0.609, 0.4709, 0.8073], ["O", 0.0324, 0.0824, 0.7127], ["O", 0.7019, 0.4558, 0.6997], ["O", 0.4862, 0.9869, 0.6441], ["O", 0.2698, 0.439, 0.9094], ["Sm", 0.9882, 0.2171, 0.6771], ["Ta", 0.414, 0.8441, 0.9318], ["Ta", 0.3465, 0.9666, 0.6729], ["O", 0.6747, 0.3262, 0.9641], ["Sm", 0.2016, 0.6437, 0.7243], ["O", 0.6862, 0.3508, 0.6454], ["Ta", 0.6686, 0.1712, 0.9367], ["Ta", 0.9465, 0.5691, 0.8594], ["O", 0.4929, 0.4061, 0.9048], ["O", 0.9986, 0.766, 0.8577], ["O", 0.8813, 0.9062, 0.8278], ["O", 0.1609, 0.8502, 0.9669], ["O", 0.3542, 0.3639, 0.7892], ["O", 0.8442, 0.9939, 0.8767]]}, "definitions": "The barrier for holes is the channel's valence edge less the insulator's, and that for electrons is the insulator's conduction edge less the channel's. By our own rule, the glass's valence edge passes over one filled level for every 20 anions, which in oxides usually puts it 0.2 to 0.7 eV under the highest, and with nitrogen can put it further. Its conduction edge passes over up to as many empty levels that are spread over fewer than ten atoms.", "run_times": ["r²SCAN and HSE06 on the channel's crystal in our DFT code (8 atoms): 8 s on 16 vCPUs (Intel Xeon).", "melt, quench and vibrations of the glass with PET-MAD, 6 runs (96 atoms): 1,898 to 2,671 s each on 4 vCPUs (AMD EPYC, Intel Xeon).", "r²SCAN relaxation of the glass in our DFT code, 6 runs (96 atoms): 141 to 667 s each on 16 vCPUs (AMD EPYC, Intel Xeon).", "levels of the glass in our DFT code, once with HSE06 and twice with dielectric-dependent PBE0, 6 runs (96 atoms): 195 to 432 s each on 16 vCPUs (AMD EPYC, Intel Xeon).", "melt and quench of the insulator on the channel with PET-MAD, 10 runs (270 atoms): 697 to 2,764 s each on 16 vCPUs (AMD EPYC, Intel Xeon).", "r²SCAN relaxation of the stack in our DFT code, 10 runs (366 atoms): 215 to 384 s each on 16 vCPUs (AMD EPYC, Intel Xeon)."]}